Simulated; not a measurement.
{"formula": "ZrVMn", "space_group": "Imma", "property": "magnetic ground state among collinear orders", "method": {"name": "r²SCAN", "program": "dft", "known_error": "On metals of V to Ni other than oxides and halides in our tests, it told rightly whether a magnet has a net moment or is an antiferromagnet in 82 of 96, made strong magnets' net moments 14% too large on average, and gave moments to 13 of 22 that have no magnetic order. Its competing phases and elements may have used any of our builds. Put on one zero, their energies agreed within 0.13 meV per atom in nine of ten, but about one magnetic run in fifty ended in another state."}, "notes": ["The moments are spins alone, and a site's is that within a sphere whose radius is about 0.4 of its atom's shortest bond.", "The polarisation is averaged over about 0.1 eV.", "Moments that are too large can reverse the polarisation's sign, as they do in iron.", "In our tests r²SCAN made most magnetic metals' net moments too large, a few by over half. A weak moment can be several times too large, and even a large one may not be real.", "r²SCAN's large moments on V made several metals' volumes over 5% too large in our tests."], "caution": "Some of these results are doubtful; see the notes after them.", "values": {"magnetic_order": "ferrimagnetic", "kind_of_order_is_decided_in_this_method": true, "net_moment_μB_per_formula_unit": 0.28, "magnetisation_T": 0.067, "site_moments_μB": {"Zr": -0.45, "V": -1.51, "Mn": 2.88}, "spin_polarisation_at_fermi_level_percent": 21, "list_of_orders": [{"order": "the ground state's order (spins opposed in none of the V–V pairs at 2.58 Å, all of the Mn–V pairs at 2.59 Å, none of the Mn–Mn pairs at 2.67 Å and none at 4.43 Å)", "energy_meV_per_magnetic_atom": 0}, {"order": "spins opposed in all of the Mn–V pairs at 2.59 Å, none of the Mn–Mn pairs at 2.67 Å and half at 4.43 Å (1.7 μB on only half of the V)", "energy_meV_per_magnetic_atom": 91}, {"order": "spins opposed in half of the V–V pairs at 2.58 Å, 3/4 of the Mn–V pairs at 2.59 Å, half of the Mn–Mn pairs at 2.67 Å and half at 4.43 Å", "energy_meV_per_magnetic_atom": 113}, {"order": "spins opposed in all of the V–V pairs at 2.58 Å, half of the Mn–V pairs at 2.59 Å, none of the Mn–Mn pairs at 2.67 Å and all at 4.43 Å (0.2 μB on V)", "energy_meV_per_magnetic_atom": 151}]}, "structure": {"cell": {"a": 5.347, "b": 5.166, "c": 7.209}, "sites": [["Zr", "4e", 0, 0.25, 0.6235], ["V", "4a", 0, 0, 0], ["Mn", "4c", 0.25, 0.25, 0.25]], "relaxed_in": "r²SCAN", "starting_structure": "a calculated one from the Open Quantum Materials Database"}, "ground_state": {"method": "r²SCAN", "program": "dft", "energy_above_hull_meV_per_atom": 0}, "notes_on_the_results": {"notes": ["By their coarse meshes of k-points, the list's energies can be several meV off.", "Learned potentials relaxed some other structures of this formula and put them higher, and DFT didn't calculate them, so one may still be lower.", "Spins are opposed in all of the Mn–V pairs at 2.59 Å and in none of the Mn–Mn pairs at 2.67 Å.", "This is the lowest state found from 13 collinear starts. The list's distances and energies, per V or Mn atom, are from rougher runs with fewer k-points, on the structure relaxed from parallel spins. Some spins of a parallel start turned over by themselves, so there is no relaxed parallel state to compare with. The list leaves out further states, from +151 up."]}}